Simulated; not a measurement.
{"material": "amorphous Ge₂₀Se₄₈Te₃₂", "nominal_atomic_percent": {"Ge": 20.0, "Se": 48.0, "Te": 32.0}, "how_its_cells_were_made": "A learned potential (a NEP) cooled 6 melts of about 100 atoms (starting temperature 1200 K) at 0.7 K/ps, under 0.3 GPa, and another, PET-MAD, annealed them. VASP, in r²SCAN+rVV10 without spin, then relaxed each glass's atoms and volume at 0 K. The melts were cooled under a load, which was chosen to bring six trial glasses near their measured densities. So fast a quench leaves more disorder than a real glass has, and the composition may really crystallise or unmix.", "cell": "Number 2 of 6. One cell's values scatter about the glass's.", "atoms_in_the_cell": {"Ge": 20, "Se": 48, "Te": 32}, "structure": {"method": "A learned potential's quench, last relaxed in r²SCAN+rVV10 by our DFT code.", "cubic_cell_side_angstrom": 14.825, "positions_angstrom": {"Ge": [[6.27, 4.8, 13.84], [1.71, 14.82, 6.51], [2.38, 14.4, 14.48], [12.89, 14.14, 6.83], [3.85, 2.36, 12.81], [6.62, 3.44, 10.62], [6.43, 10.18, 13.35], [13.24, 11.79, 3.88], [4.43, 3.69, 3.77], [14.49, 7.77, 8.71], [13.49, 5.63, 10.77], [1.45, 4.56, 2.85], [11.7, 5.2, 5.54], [5.72, 7.34, 0.68], [2.95, 9.06, 8.6], [4.93, 9.25, 10.87], [10.73, 14.18, 3.89], [0.12, 14.17, 9.79], [0.38, 6.31, 5.54], [1.08, 2.18, 0.35]], "Se": [[3.82, 7.34, 10.02], [12.5, 7.67, 10.0], [3.54, 4.63, 1.74], [10.82, 0.25, 6.12], [14.11, 8.21, 6.39], [5.77, 5.19, 4.95], [2.86, 12.2, 0.35], [1.16, 7.67, 12.84], [11.47, 7.45, 4.74], [0.82, 9.72, 9.36], [0.8, 12.72, 11.55], [4.24, 3.54, 10.81], [9.65, 0.91, 2.44], [2.22, 3.26, 4.75], [6.73, 12.53, 13.69], [0.64, 5.72, 9.4], [0.55, 6.73, 3.22], [10.12, 10.33, 14.02], [11.61, 10.49, 2.87], [2.83, 13.89, 4.6], [5.78, 2.51, 14.18], [2.91, 1.1, 1.4], [3.37, 8.51, 6.35], [7.25, 9.31, 11.27], [13.93, 4.39, 5.92], [13.31, 11.86, 6.26], [12.94, 14.0, 3.04], [12.64, 13.92, 9.19], [14.42, 0.94, 6.06], [4.39, 7.98, 2.57], [4.1, 9.87, 12.99], [14.49, 3.42, 1.76], [10.77, 5.13, 0.08], [0.49, 10.92, 3.1], [10.64, 4.87, 7.69], [7.07, 5.41, 1.16], [0.66, 1.61, 10.3], [3.61, 0.01, 12.49], [1.92, 3.58, 13.45], [7.71, 5.09, 11.96], [10.94, 3.58, 4.05], [4.29, 10.9, 9.27], [7.41, 8.95, 0.28], [5.6, 1.66, 3.2], [4.58, 6.45, 13.6], [0.05, 0.21, 14.29], [1.54, 13.14, 8.16], [12.22, 3.68, 10.32]], "Te": [[6.85, 6.66, 8.0], [11.63, 1.27, 0.72], [7.45, 11.25, 7.62], [10.53, 10.54, 9.84], [10.2, 2.82, 13.85], [10.34, 6.72, 12.91], [12.2, 8.53, 13.93], [10.19, 11.17, 7.14], [7.67, 1.13, 11.12], [1.07, 8.82, 0.23], [9.42, 7.1, 3.22], [9.42, 11.83, 3.97], [13.51, 2.1, 11.85], [2.26, 11.45, 4.85], [4.7, 14.46, 8.6], [11.01, 12.48, 0.05], [14.09, 5.98, 13.32], [10.94, 13.99, 12.46], [2.85, 6.02, 6.39], [6.78, 3.85, 8.06], [3.3, 1.79, 7.53], [7.45, 1.6, 4.92], [13.76, 10.99, 12.04], [14.07, 11.16, 14.71], [5.9, 9.81, 3.51], [6.9, 12.79, 5.4], [7.3, 0.52, 8.46], [9.12, 12.58, 11.06], [7.82, 8.55, 5.03], [9.55, 6.95, 8.58], [8.4, 4.28, 4.53], [5.29, 12.65, 0.97]]}}, "density": {"method": "The volume that VASP's r²SCAN+rVV10 gave after the learned potential's quench.", "known_error": "It was about 4% under the measured density in 32 chalcogenide glasses and films.", "g_per_cm3": 4.75}, "thermal_conductivity": {"method": "Calculated by the harmonic theory of Allen and Feldman, in r²SCAN+rVV10 without spin, by our plane-wave PAW DFT code. That relaxed the cell's atoms again at its volume, to 0.003 eV/Å, and found its force constants by perturbation theory, at 300 eV and Γ. They were interpolated to 4×4×4 wavevectors. The long-ranged forces of the Born charges are left out in this cell, where the filled and empty levels at that k-point, which may be a defect's, lie within 0.5 eV, and the levels there are smeared by 0.05 eV. A mode's diffusivity sums its couplings to the others by the heat flux, and we gave that sum's delta function a Gaussian's standard deviation of 0.33 meV, which is four spacings of the lower half of the modes. The modes have Bose–Einstein statistics, and the structure is frozen at every temperature. Anharmonicity, the long free paths of sound waves, any electrons' heat and a film's interfaces are left out.", "known_error": "It usually reads low, and it failed its check on changes. For about 35 chalcogenide glasses and films at room temperature, it gave a median of about 0.75 of the measured value, and 0.6 to 1.15 for eight in ten. Most bulk selenides read about 0.7, as did Ge₂Sb₂Te₅, the best-measured film, while one laboratory's films and two Te-rich glasses mostly read high. It followed the changes among bulk Ge–Ga–Se glasses, but among like tellurides it did worse than assuming none. Other temperatures are unchecked, and many such glasses soften or crystallise below 600 K.", "at_300_k_w_per_m_k": 0.117, "along_x_y_and_z_at_300_k_w_per_m_k": [0.114, 0.119, 0.12], "by_temperature_w_per_m_k": {"100 K": 0.11, "150 K": 0.114, "200 K": 0.116, "250 K": 0.117, "300 K": 0.117, "400 K": 0.118, "500 K": 0.118, "600 K": 0.118}}, "run_times": ["r²SCAN+rVV10 relaxation, perturbation theory and Allen–Feldman sums in our DFT code (100 atoms): 3,140 s on 16 vCPUs (AMD EPYC)."]}